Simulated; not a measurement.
{"material": "RuAl(110) on MoO₃(100) (molybdite structure)", "family": "metal films on ceramics with which they would react", "design": {"metal": "RuAl(110)", "substrate": "MoO3(100)"}, "interface": "RuAl(110) on MoO₃(100) (molybdite structure)", "metal_structure": "caesium chloride", "model": "A clean film on a clean face, at 0 K. It is strained to a common cell with at least six of its atoms to a layer, and never to a smaller one or a multiple of that, even where the two lattices match, so it usually meets the face at many different sites. The work of adhesion is the work to part them, or twice the metal's surface energy if that is less. The contact angle follows from it by the Young–Dupré equation.", "method": "r²SCAN+rVV10 with PAW at 450 eV, in the DFT code. The learned potential PET-MAD searched for the face's reconstruction and the film's placing, and DFT relaxed the lowest that it found, with the ceramic's lower half held and the film's outer layers rigid. There is no dipole correction. Each material's crystal and surface energy, and an insulator's band edges, were calculated once beforehand, and aren't among this design's timed runs.", "check_against_measurements": {"summary": "This method failed its check. On 45 pairs that would react, changes in the work of adhesion were 1.3 J/m² from those of liquid drops, mostly read at second hand, where 0.45 was allowed and predicting none gives 0.94. Under half of the large changes had the right sign. The drops' works were divided by 0.78, for temperature. A real drop lies on the products of its reaction, while this film lies on the unreacted crystal. The angle was not scored, and the height and any barrier are unchecked.", "properties": {}}, "warnings": ["A barrier below about 1 eV may be no barrier at all, since r²SCAN's Fermi level stops near its own conduction edge, which lies up to 0.8 eV below HSE06's.", "There is no Hubbard U, and no spin unless the metal is a magnet, so electrons that pass to the oxide's cations are poorly described.", "The film is perfectly ordered, and none of its elements is let gather at a face. Its contact angle is only formal."], "work_of_adhesion_J_per_m2": 1.17, "work_to_part_J_per_m2": 1.17, "work_to_part_before_sides_relax_J_per_m2": 3.4, "work_to_part_by_PET_MAD_J_per_m2": 1.08, "given_back_as_sides_relax_J_per_m2": {"film": 0.08, "ceramic": 2.15}, "contact_angle_degrees": 124, "metal_surface_energy_J_per_m2": 2.7, "ceramic_surface_energy_mean_of_both_faces_J_per_m2": 0.21, "first_layer_above_highest_ceramic_atom_angstrom": 1.37, "first_layer_to_nearest_ceramic_atom": {"Al–O": {"least_angstrom": 1.82, "mean_angstrom": 2.26, "film_atoms": 6, "film_atoms_near_the_least": 4, "near_means_within_angstrom": 0.35}, "Al–Mo": {"least_angstrom": 3.53, "mean_angstrom": 3.87, "film_atoms": 6, "film_atoms_near_the_least": 4, "near_means_within_angstrom": 0.35}, "Ru–O": {"least_angstrom": 1.95, "mean_angstrom": 2.14, "film_atoms": 6, "film_atoms_near_the_least": 6, "near_means_within_angstrom": 0.35}, "Ru–Mo": {"least_angstrom": 3.66, "mean_angstrom": 3.77, "film_atoms": 6, "film_atoms_near_the_least": 6, "near_means_within_angstrom": 0.35}}, "in_the_top_angstrom_of_a_cell_of_the_bare_face": "1 O", "area_angstrom2": 71.8, "film_principal_strains": [0.0034, -0.0487], "angle_as_laid_between_film_shortest_in_plane_bond_and_face_shortest_repeat_degrees": 7.6, "k_mesh": [3, 3, 1], "electron_barrier_with_HSE06_edges_eV": 0.37, "ceramic_HSE06_gap_on_its_mesh_eV": 3.27, "barrier_range_over_the_middle_atoms_eV": 1.08, "barrier_definition": "The bulk's HSE06 conduction edge, lined up on the electrostatic potential at the slab's middle atoms, less the slab's r²SCAN+rVV10 Fermi level. The range is the span of those atoms' line-ups. That span is between single sites of a thin, relaxed slab, and isn't the mean's error. In 173 test designs the innermost atoms alone moved the mean by at most about 0.25 eV.", "bulk_HSE06_and_r2SCAN_edges_seconds_on_16_CPUs": 131, "crystals": ["MoO₃ is indexed in Pnma, with a = 13.792 Å, b = 3.677 Å, c = 3.905 Å, as DFT relaxed it.", "RuAl is indexed in Pm-3m, with a = 2.977 Å, as DFT relaxed it. It started from the Crystallography Open Database's entry 1527371, which PET-MAD relaxed first."], "structure_relaxed_by_PET_MAD": {"cell_angstrom": [[-7.353, 3.905, 0.0], [-3.677, -7.81, 0.0], [0.0, 0.0, 32.379]], "elements": ["O", "O", "O", "O", "O", "Mo", "Mo", "Mo", "Mo", "Mo", "O", "O", "O", "O", "O", "O", "O", "O", "O", "O", "O", "O", "O", "O", "O", "O", "O", "O", "O", "O", "Mo", "Mo", "Mo", "Mo", "Mo", "O", "O", "O", "O", "O", "O", "O", "O", "O", "O", "Mo", "Mo", "Mo", "Mo", "Mo", "O", "O", "O", "O", "O", "O", "O", "O", "O", "O", "O", "O", "O", "O", "O", "O", "O", "O", "O", "O", "Mo", "Mo", "Mo", "Mo", "Mo", "O", "O", "O", "O", "O", "Al", "Al", "Al", "Al", "Al", "Al", "Ru", "Ru", "Ru", "Ru", "Ru", "Ru", "Al", "Al", "Al", "Al", "Al", "Al", "Ru", "Ru", "Ru", "Ru", "Ru", "Ru", "Al", "Al", "Al", "Al", "Al", "Al", "Ru", "Ru", "Ru", "Ru", "Ru", "Ru", "Al", "Al", "Al", "Al", "Al", "Al", "Ru", "Ru", "Ru", "Ru", "Ru", "Ru"], "positions_angstrom": [[-4.598, -1.819, 5.5], [-4.598, 2.086, 5.5], [-0.921, -1.819, 5.5], [-4.598, -5.724, 5.5], [-8.274, -1.819, 5.5], [-4.598, -1.655, 7.159], [-4.598, 2.25, 7.159], [-0.921, -1.655, 7.159], [-4.598, -5.56, 7.159], [-8.274, -1.655, 7.159], [-4.598, -3.825, 7.38], [-4.598, 0.08, 7.38], [-8.274, 0.08, 7.38], [-0.921, 0.08, 7.38], [-8.274, -3.825, 7.38], [-6.436, -1.954, 7.696], [-6.436, 1.951, 7.696], [-2.76, -1.954, 7.696], [-6.436, -5.859, 7.696], [-2.76, -5.859, 7.696], [-4.597, -1.952, 9.528], [-4.597, 1.953, 9.528], [-0.921, -1.952, 9.528], [-4.597, -5.857, 9.528], [-8.274, -1.952, 9.528], [-6.436, -0.08, 9.838], [-10.112, -3.985, 9.838], [-2.759, -0.08, 9.838], [-6.436, -3.985, 9.838], [-2.759, -3.985, 9.838], [-6.435, -2.256, 10.062], [-6.435, 1.65, 10.062], [-2.759, -2.256, 10.062], [-6.435, -6.161, 10.062], [-10.112, -2.256, 10.062], [-6.434, -2.087, 11.723], [-6.434, 1.818, 11.723], [-2.758, -2.087, 11.723], [-6.434, -5.992, 11.723], [-10.111, -2.087, 11.723], [-4.585, -0.136, 12.539], [-8.336, -4.042, 12.543], [-0.93, -0.14, 12.54], [-4.6, -4.048, 12.508], [-8.202, -0.115, 12.542], [-4.586, -0.29, 14.189], [-8.3, -4.211, 14.195], [-0.924, -0.284, 14.192], [-4.588, -4.203, 14.159], [-8.23, -0.298, 14.194], [-4.58, -2.046, 14.419], [-4.601, 1.846, 14.428], [-8.266, 1.873, 14.435], [-4.595, -5.956, 14.419], [-8.25, -2.05, 14.412], [-6.441, -3.941, 14.763], [-6.388, -0.009, 14.861], [-2.737, -3.947, 14.749], [-2.755, -0.004, 14.885], [-10.139, -3.924, 14.868], [-4.611, -0.062, 16.76], [-8.295, -3.991, 16.523], [-0.887, -0.085, 16.752], [-4.591, -3.941, 16.543], [-8.235, -0.027, 16.518], [-6.462, -1.876, 16.978], [-6.426, 1.995, 17.081], [-2.769, -1.858, 16.876], [-6.405, -5.857, 16.932], [-2.728, -5.828, 17.004], [-6.446, -3.632, 16.914], [-6.405, 0.247, 17.072], [-2.729, -3.619, 16.911], [-2.743, 0.229, 17.017], [-10.114, -3.66, 17.053], [-6.622, -3.934, 18.611], [-6.247, 0.077, 18.978], [-2.546, -3.742, 18.628], [-2.73, 0.064, 19.021], [-10.258, -3.864, 18.971], [-3.288, -1.257, 20.453], [-7.111, 0.75, 20.495], [-4.573, -3.848, 20.668], [-8.242, -1.902, 20.64], [-5.848, -6.444, 20.47], [-9.383, -4.542, 20.474], [-4.602, 0.963, 20.429], [-0.859, -0.851, 20.422], [-5.75, -1.552, 20.49], [-2.163, -3.558, 20.506], [-6.975, -4.155, 20.494], [-3.383, -6.143, 20.499], [-5.185, -0.269, 22.596], [-1.496, -2.192, 22.611], [-6.401, -2.86, 22.641], [-2.741, -4.846, 22.649], [-7.646, -5.511, 22.611], [-3.958, -7.436, 22.596], [-2.733, 0.052, 22.609], [-6.409, 2.008, 22.596], [-3.943, -2.54, 22.677], [-7.644, -0.575, 22.66], [-5.198, -5.164, 22.678], [-8.849, -3.226, 22.655], [-3.345, -1.25, 24.774], [-7.021, 0.702, 24.774], [-4.57, -3.854, 24.774], [-8.247, -1.901, 24.774], [-5.796, -6.457, 24.774], [-9.472, -4.504, 24.774], [-4.57, 1.028, 24.774], [-0.894, -0.925, 24.774], [-5.796, -1.576, 24.774], [-2.119, -3.528, 24.774], [-7.021, -4.179, 24.774], [-3.345, -6.132, 24.774], [-5.183, -0.274, 26.879], [-1.506, -2.226, 26.879], [-6.409, -2.877, 26.879], [-2.732, -4.83, 26.879], [-7.634, -5.481, 26.879], [-3.958, -7.433, 26.879], [-2.732, 0.052, 26.879], [-6.409, 2.004, 26.879], [-3.958, -2.552, 26.879], [-7.634, -0.599, 26.879], [-5.183, -5.155, 26.879], [-8.86, -3.203, 26.879]]}, "structure_relaxed_by_DFT": {"cell_angstrom": [[-7.353, 3.905, 0.0], [-3.677, -7.81, 0.0], [0.0, 0.0, 32.379]], "elements": ["O", "O", "O", "O", "O", "Mo", "Mo", "Mo", "Mo", "Mo", "O", "O", "O", "O", "O", "O", "O", "O", "O", "O", "O", "O", "O", "O", "O", "O", "O", "O", "O", "O", "Mo", "Mo", "Mo", "Mo", "Mo", "O", "O", "O", "O", "O", "O", "O", "O", "O", "O", "Mo", "Mo", "Mo", "Mo", "Mo", "O", "O", "O", "O", "O", "O", "O", "O", "O", "O", "O", "O", "O", "O", "O", "O", "O", "O", "O", "O", "Mo", "Mo", "Mo", "Mo", "Mo", "O", "O", "O", "O", "O", "Al", "Al", "Al", "Al", "Al", "Al", "Ru", "Ru", "Ru", "Ru", "Ru", "Ru", "Al", "Al", "Al", "Al", "Al", "Al", "Ru", "Ru", "Ru", "Ru", "Ru", "Ru", "Al", "Al", "Al", "Al", "Al", "Al", "Ru", "Ru", "Ru", "Ru", "Ru", "Ru", "Al", "Al", "Al", "Al", "Al", "Al", "Ru", "Ru", "Ru", "Ru", "Ru", "Ru"], "positions_angstrom": [[-4.598, -1.819, 5.5], [-4.598, 2.086, 5.5], [-0.921, -1.819, 5.5], [-4.598, -5.724, 5.5], [-8.274, -1.819, 5.5], [-4.598, -1.655, 7.159], [-4.598, 2.25, 7.159], [-0.921, -1.655, 7.159], [-4.598, -5.56, 7.159], [-8.274, -1.655, 7.159], [-4.598, -3.825, 7.38], [-4.598, 0.08, 7.38], [-8.274, 0.08, 7.38], [-0.921, 0.08, 7.38], [-8.274, -3.825, 7.38], [-6.436, -1.954, 7.696], [-6.436, 1.951, 7.696], [-2.76, -1.954, 7.696], [-6.436, -5.859, 7.696], [-2.76, -5.859, 7.696], [-4.597, -1.952, 9.528], [-4.597, 1.953, 9.528], [-0.921, -1.952, 9.528], [-4.597, -5.857, 9.528], [-8.274, -1.952, 9.528], [-6.436, -0.08, 9.838], [-10.112, -3.985, 9.838], [-2.759, -0.08, 9.838], [-6.436, -3.985, 9.838], [-2.759, -3.985, 9.838], [-6.435, -2.256, 10.062], [-6.435, 1.65, 10.062], [-2.759, -2.256, 10.062], [-6.435, -6.161, 10.062], [-10.112, -2.256, 10.062], [-6.434, -2.087, 11.723], [-6.434, 1.818, 11.723], [-2.758, -2.087, 11.723], [-6.434, -5.992, 11.723], [-10.111, -2.087, 11.723], [-4.604, -0.129, 12.483], [-8.355, -4.044, 12.532], [-0.904, -0.149, 12.475], [-4.602, -4.035, 12.449], [-8.186, -0.117, 12.523], [-4.6, -0.224, 14.138], [-8.3, -4.159, 14.19], [-0.917, -0.215, 14.132], [-4.592, -4.138, 14.107], [-8.231, -0.251, 14.181], [-4.594, -2.03, 14.361], [-4.617, 1.842, 14.398], [-8.259, 1.905, 14.399], [-4.588, -5.953, 14.346], [-8.258, -2.041, 14.389], [-6.445, -3.976, 14.733], [-6.396, -0.034, 14.875], [-2.737, -3.962, 14.719], [-2.755, -0.034, 14.854], [-10.148, -3.951, 14.906], [-4.641, -0.087, 16.846], [-8.251, -4.01, 16.541], [-0.894, -0.066, 16.911], [-4.595, -3.984, 16.465], [-8.268, -0.048, 16.528], [-6.474, -1.904, 16.984], [-6.437, 1.969, 17.074], [-2.785, -1.893, 16.83], [-6.422, -5.91, 16.917], [-2.718, -5.878, 17.011], [-6.436, -3.667, 16.896], [-6.408, 0.206, 17.059], [-2.751, -3.67, 16.878], [-2.755, 0.177, 16.927], [-10.134, -3.721, 17.032], [-6.452, -3.975, 18.607], [-6.218, 0.128, 19.024], [-2.688, -3.744, 18.611], [-2.76, 0.058, 19.077], [-10.287, -3.908, 19.037], [-3.295, -1.274, 20.394], [-7.153, 0.777, 20.46], [-4.589, -3.844, 20.614], [-8.245, -1.911, 20.588], [-5.856, -6.448, 20.405], [-9.366, -4.584, 20.45], [-4.611, 0.949, 20.37], [-0.866, -0.846, 20.365], [-5.778, -1.577, 20.382], [-2.181, -3.593, 20.489], [-6.988, -4.148, 20.486], [-3.377, -6.116, 20.387], [-5.196, -0.274, 22.543], [-1.504, -2.191, 22.574], [-6.406, -2.847, 22.61], [-2.755, -4.868, 22.62], [-7.659, -5.525, 22.581], [-3.966, -7.437, 22.54], [-2.743, 0.047, 22.528], [-6.419, 2.002, 22.526], [-3.952, -2.536, 22.604], [-7.66, -0.572, 22.588], [-5.209, -5.174, 22.602], [-8.852, -3.238, 22.584], [-3.355, -1.252, 24.704], [-7.032, 0.7, 24.704], [-4.581, -3.856, 24.704], [-8.258, -1.903, 24.704], [-5.806, -6.459, 24.704], [-9.483, -4.507, 24.704], [-4.581, 1.026, 24.704], [-0.904, -0.927, 24.704], [-5.806, -1.578, 24.704], [-2.13, -3.53, 24.704], [-7.032, -4.181, 24.704], [-3.355, -6.134, 24.704], [-5.194, -0.276, 26.809], [-1.517, -2.229, 26.809], [-6.419, -2.88, 26.809], [-2.743, -4.832, 26.809], [-7.645, -5.483, 26.809], [-3.968, -7.436, 26.809], [-2.743, 0.049, 26.809], [-6.419, 2.002, 26.809], [-3.968, -2.554, 26.809], [-7.645, -0.602, 26.809], [-5.194, -5.158, 26.809], [-8.87, -3.205, 26.809]]}, "notes_on_the_results": {"warnings": ["The ceramic's top, from which the height is taken, is at its highest O, and 0.43 Å above the bare face's. Of the atoms in its outer 1 Å, 3 of 5 O have risen by 0.38 to 0.43 Å. The rest have kept their heights within 0.1 Å.", "The ceramic itself would cleave for less than the work of adhesion, at 0.42 J/m².", "By PET-MAD's energies of known phases, these two would react, by 0.71 eV an atom. This is their contact before any new phase has grown."]}, "run_times": ["search of a film's placings with PET-MAD (128 atoms): 84 s on 16 vCPUs (Intel Xeon).", "r²SCAN+rVV10 relaxation of a slab, 5 runs (48 to 128 atoms): 26 to 505 s each on 16 vCPUs (AMD EPYC).", "r²SCAN+rVV10 levels of a slab (128 atoms): 87 s on 16 vCPUs (Intel Xeon)."]}